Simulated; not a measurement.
{"formula": "ZnGeAs2", "space_group": "R3m", "property": "plasma frequency and Fermi velocity", "method": {"name": "r²SCAN", "program": "The DFT code and BoltzTraP2 26.3.1", "known_error": "In our tests on 28 metals, its plasma frequencies missed the measured ones by 13% in the median and were mostly too high, most of all in the magnets Fe and FeSn, at 1.7 and 2.6 times the measured."}, "notes": ["BoltzTraP2 interpolated the bands from 5538 irreducible k-points. The sums over the Fermi surface are at 300 K, without spin–orbit coupling. The plasma frequency is Drude's, unscreened. All electrons are taken to have one mean free path λ, which isn't calculated. Correlations that make electrons heavier are left out."], "values": {"plasma_frequency_eV": 1.62, "rms_fermi_velocity_1e5_m_per_s": 4.39, "resistivity_times_mean_free_path_1e-16_ohm_m2": 86.5, "lowest_plasma_frequency_eV": 1.32, "highest_plasma_frequency_eV": 1.76, "resistivity_times_mean_free_path_along_best_axis_1e-16_ohm_m2": 75.4, "resistivity_times_mean_free_path_along_worst_axis_1e-16_ohm_m2": 122}, "structure": {"cell": {"a": 4.02, "c": 19.518}, "sites": [["Zn", "3a", 0, 0, 0], ["Ge", "3a", 0, 0, 0.4839], ["As", "3a", 0, 0, 0.362], ["As", "3a", 0, 0, 0.8699]], "relaxed_in": "r²SCAN", "starting_structure": "a calculated one from the Materials Project"}, "ground_state": {"method": "r²SCAN", "program": "dft", "energy_above_hull_meV_per_atom": 72, "magnetic_order": "none"}, "notes_on_the_results": {"notes": ["The plasma frequency is 1.76 eV in the ab plane and 1.32 along c, with a root mean square of 1.62. On their own k-mesh, these sums have 0.12 states per eV and atom at the Fermi level.", "The resistivity times λ is 75.4 × 10⁻¹⁶ Ω m² in the ab plane and 122 along c, with a harmonic mean of 86.5.", "The remaining notes are on the crystal's structure and ground state.", "The crystal lies 72 meV per atom above another structure of this formula, a measured one (COD 2310650) in space group I-42d."]}, "run_times": {"this_property": ["r²SCAN single point with band energies, 6 runs (4 atoms, 500 k-points): from 15 s (bands at 98 k-points) to 26 s (bands at 320 k-points) on 4 vCPUs (AMD EPYC), summing to 2.0 min.", "r²SCAN single point with band energies, 4 runs (4 atoms, 500 k-points): from 13 s (bands at 663 k-points) to 31 s (bands at 2,769 k-points) on 16 vCPUs (AMD EPYC), summing to 88 s.", "BoltzTraP2, band interpolation and Boltzmann transport, 4 runs (4 atoms, 3 bands): from 5 s (98 irreducible k-points) to 17 s (1,794 irreducible k-points) on 4 vCPUs (AMD EPYC), summing to 33 s.", "BoltzTraP2, band interpolation and Boltzmann transport (4 atoms, 3 bands, 5,538 irreducible k-points): 2.1 min on 32 vCPUs (AMD EPYC).", "Together these used 1.7 vCPU-hours."]}}